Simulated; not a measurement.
{"material": "amorphous SiO₂/largely crystalline HfO₂ with an oxide layer of 50% Ge and 50% La, at 3.6×10¹⁴ cations/cm²", "family": "thinner and thicker dipole layers between amorphous silica and largely crystalline hafnia", "design": {"dopant": "La", "codopant": "Ge", "share": 50, "cations": 4}, "added_cations_1e14_per_cm2": {"Ge": 1.81, "La": 1.81}, "method": "Learned potentials made this structure. NEP89 quenched the two films, and PET-MAD relaxed them, and then, with every mass set to 25 u, melted the middle of the stack at 5000 K, held it at 3200 K for 4.5 ps, cooled it to 1400 K in 9 ps and then to 100 K, and relaxed it. r²SCAN at 500 eV (PAW, Γ point, dipole correction) then relaxed it for up to 12 steps, towards 0.12 eV/Å. Atoms tagged 0 stayed where the potentials put them, and those tagged 2 moved as one body. The undoped stacks' and crystalline oxides' values were calculated beforehand in the DFT code, with the same PAW files. A threshold shift is the vacuum step of a blank, which is the same stack with a layer of HfO₂, less this stack's. The blank's layer has as many cations as this one. What HSE06 adds to the blank is taken from a blank with eight. No cell was tested for whether bonds still join the silica to the hafnia.", "check_against_measurements": "At this dose the method failed its check. With La, Al and Y, mean shifts from the blank were 0.165 V off, where predicting no shift gives 0.166, though the three came out in the measured order. From the stack with no layer, which wasn't the check's zero, they were 0.05 V off. The measured values were interpolated or scaled from other doses, and the other elements and quantities are unchecked at this one. No measured shift was compared for Ge. Measured with La alone, in other stacks: −55 mV for each 10¹⁴/cm² (Suarez-Segovia et al., IEEE Electron Device Letters), and −0.35 V from a cap of unknown dose (Sato et al., VLSI Symposium 2008).", "limits": "There is no silicon channel, gate metal or fixed charge, and the layer was put at the interface by hand. The potentials have no explicit long-range electrostatics. PET-MAD's energies favour large dipoles more than r²SCAN's do, so it probably exaggerates differences between layers. The slab's free faces can set its gap. The melt's height is fixed by an assumed volume for each oxide, which the added thickness mostly repeats.", "note": "This is one small glass. Its step scatters from glass to glass by 0.6 to 1.2 V, depending on the layer, so only the mean of many is a prediction. A state's shares are as the DFT code divides it among the atoms, and another division would give other shares.", "zero_of_the_shifts": "The blank only adds HfO₂ to HfO₂, which should shift nothing, yet its vacuum step lies 0.21 ± 0.05 V from that of the stack with no layer, for an unknown cause. So the zero of these shifts is unsure by about that much, and those from the blank were mostly more negative than the measured ones.", "threshold_shift_of_all_cells_V": {"mean": -0.225, "standard_error": 0.069, "cells": 127, "mean_from_the_stack_with_no_layer": -0.007}, "r2SCAN": {"vacuum_step_hafnia_less_silica_eV": -1.418, "slab_gap_eV": 3.909, "highest_filled_state_shares": {"O": 0.93, "Si": 0.01, "Hf": 0.02, "La": 0.03, "Ge": 0.0}, "lowest_empty_state_shares": {"O": 0.06, "Si": 0.0, "Hf": 0.0, "La": 0.93, "Ge": 0.0}, "threshold_shift_V": 0.498, "largest_force_left_eV_per_angstrom": 0.106, "dopants": {"Ge": {"effective_coordination_number": 4.02, "oxygen_bond_angstrom": 1.767, "share_of_its_oxygens_on_Si": 0.88, "share_of_its_oxygens_on_Hf": 0.12}, "La": {"effective_coordination_number": 3.02, "oxygen_bond_angstrom": 2.301, "share_of_its_oxygens_on_Si": 0.57, "share_of_its_oxygens_on_Hf": 0.57}}, "Si_O_Si_bridges": 38, "oxygens_on_one_Si": 20, "O_O_bonds": 0}, "structure_from_the_learned_potentials": {"cell_angstrom": [10.5, 10.5, 28.0], "elements": "O Si O Si O O O O O O Si O Si O O O O Si O Si O O O Si O O Si O O O O Si Si Si O O Si O Si O O O O O O O Si Si Si O Si O Si Si O Si O O O O Si O Si Si O O O O O O Si O O Hf O O Hf Hf Hf Hf O Hf O O Hf O Hf Hf Hf Hf O Hf O O O Hf O O Hf Hf O O O O O O O O O O O Hf Hf O O O O O Hf O Hf Hf O Hf Hf O O O Hf O O O O O O O Hf O O O O O O O O La O O O O O Ge Ge O La", "tags": "01110011101001001010010001100110000011100011000111010000011110111111101121121222211212222111122112211222212212121121222121121112222112111112121111111111111", "positions_angstrom": [[3.092, 1.121, 7.606], [0.242, 9.193, 10.989], [5.347, 5.974, 9.829], [6.49, 0.086, 10.372], [2.183, 6.984, 5.815], [3.866, 6.94, 7.856], [3.698, 2.499, 10.613], [0.265, 0.235, 10.285], [3.004, 0.715, 12.343], [9.058, 6.115, 8.524], [3.554, 0.877, 10.825], [5.565, 9.463, 7.448], [1.804, 0.98, 8.572], [10.075, 8.248, 9.836], [3.583, 2.873, 5.792], [0.832, 9.074, 6.454], [9.555, 4.311, 12.669], [8.568, 6.41, 7.014], [2.605, 0.146, 9.744], [7.041, 9.083, 8.01], [3.903, 4.361, 8.089], [5.219, 6.736, 14.536], [1.005, 6.893, 8.127], [4.42, 4.039, 6.575], [9.868, 6.897, 6.125], [4.962, 0.074, 10.834], [9.381, 10.184, 15.594], [9.535, 0.22, 5.446], [8.294, 2.97, 8.075], [1.615, 2.567, 9.177], [6.739, 1.358, 9.434], [8.001, 0.454, 5.978], [0.483, 0.132, 6.18], [3.167, 1.306, 6.001], [6.786, 10.088, 5.24], [8.024, 4.979, 6.391], [2.359, 2.944, 15.01], [7.81, 5.93, 11.34], [5.241, 8.29, 14.302], [7.524, 7.674, 7.256], [7.779, 2.079, 5.8], [0.487, 0.898, 7.627], [6.962, 9.212, 9.633], [9.872, 6.864, 12.953], [7.997, 10.326, 7.508], [5.934, 3.531, 6.782], [3.774, 6.914, 6.211], [7.733, 2.634, 9.542], [2.406, 3.484, 10.266], [7.401, 0.379, 11.739], [7.532, 3.424, 6.724], [5.598, 4.805, 12.192], [3.947, 5.738, 8.962], [5.308, 9.598, 5.851], [4.627, 8.132, 5.5], [0.841, 7.464, 6.603], [4.285, 0.281, 5.434], [6.867, 3.867, 10.08], [9.625, 9.728, 12.11], [8.934, 2.268, 10.557], [0.38, 3.343, 12.772], [4.343, 5.45, 5.747], [10.336, 6.741, 9.296], [6.406, 5.202, 10.854], [10.42, 5.783, 10.608], [1.514, 8.537, 11.671], [1.04, 3.565, 14.272], [2.815, 5.092, 10.036], [5.831, 0.972, 13.944], [1.712, 0.873, 5.369], [9.362, 5.801, 11.892], [6.228, 4.154, 15.206], [3.678, 3.129, 20.753], [3.282, 6.573, 18.4], [3.772, 3.003, 14.233], [8.878, 8.376, 22.707], [6.438, 8.623, 17.373], [10.175, 3.124, 22.336], [2.264, 8.377, 21.235], [4.927, 3.125, 22.337], [6.399, 10.125, 20.945], [3.832, 9.98, 18.598], [4.72, 8.008, 18.182], [8.928, 6.624, 20.75], [4.674, 4.931, 13.891], [8.878, 1.378, 22.707], [10.175, 6.624, 22.335], [10.176, 10.124, 22.336], [7.512, 1.375, 21.232], [3.804, 0.602, 14.054], [7.514, 4.78, 19.104], [9.136, 3.281, 18.616], [0.363, 10.365, 18.186], [8.927, 10.124, 20.75], [3.629, 8.378, 22.711], [3.612, 3.313, 18.459], [8.169, 1.372, 19.063], [3.629, 4.881, 22.712], [2.263, 4.878, 21.236], [8.746, 6.514, 18.626], [2.162, 1.29, 15.062], [0.82, 4.875, 22.758], [3.629, 1.378, 22.71], [8.879, 4.876, 22.708], [1.15, 6.627, 20.947], [7.232, 6.603, 17.22], [8.929, 3.125, 20.749], [6.072, 8.374, 22.756], [2.138, 6.963, 16.819], [6.4, 3.124, 20.947], [9.986, 1.161, 15.926], [4.926, 10.124, 22.337], [1.305, 1.279, 17.12], [7.646, 8.508, 19.113], [6.071, 1.374, 22.758], [2.493, 4.859, 19.162], [1.15, 3.125, 20.948], [1.15, 10.127, 20.947], [7.513, 4.875, 21.232], [4.482, 5.235, 17.523], [2.262, 1.376, 21.236], [6.385, 4.583, 17.225], [2.353, 8.413, 19.09], [7.512, 8.375, 21.232], [1.124, 8.576, 17.295], [2.837, 1.399, 18.828], [3.796, 9.079, 14.117], [3.678, 10.126, 20.752], [4.926, 6.624, 22.336], [6.399, 6.624, 20.945], [3.679, 6.628, 20.752], [9.978, 5.088, 18.31], [8.361, 0.092, 14.336], [0.821, 8.375, 22.76], [0.088, 9.085, 15.499], [10.028, 8.011, 18.302], [8.983, 10.102, 18.708], [5.621, 10.357, 18.002], [2.472, 3.168, 16.629], [0.821, 1.374, 22.76], [0.359, 2.505, 18.266], [6.071, 4.874, 22.758], [8.139, 3.371, 16.828], [1.463, 3.522, 11.62], [5.46, 2.986, 18.044], [1.502, 7.41, 13.641], [6.204, 8.708, 13.001], [10.182, 1.855, 12.854], [2.885, 5.664, 13.645], [6.002, 9.057, 15.49], [8.328, 9.725, 16.78], [9.595, 0.908, 11.455], [6.952, 10.228, 13.357], [2.619, 10.04, 16.973], [8.042, 2.708, 14.78]]}, "structure_after_r2SCAN": {"cell_angstrom": [10.5, 10.5, 28.0], "elements": "O Si O Si O O O O O O Si O Si O O O O Si O Si O O O Si O O Si O O O O Si Si Si O O Si O Si O O O O O O O Si Si Si O Si O Si Si O Si O O O O Si O Si Si O O O O O O Si O O Hf O O Hf Hf Hf Hf O Hf O O Hf O Hf Hf Hf Hf O Hf O O O Hf O O Hf Hf O O O O O O O O O O O Hf Hf O O O O O Hf O Hf Hf O Hf Hf O O O Hf O O O O O O O Hf O O O O O O O O La O O O O O Ge Ge O La", "tags": "01110011101001001010010001100110000011100011000111010000011110111111101121121222211212222111122112211222212212121121222121121112222112111112121111111111111", "positions_angstrom": [[3.092, 1.121, 7.606], [0.14, 9.219, 10.973], [5.326, 6.003, 9.821], [6.399, 0.122, 10.321], [2.183, 6.984, 5.815], [3.866, 6.94, 7.856], [3.634, 2.509, 10.636], [0.215, 0.262, 10.307], [2.867, 0.733, 12.328], [9.058, 6.115, 8.524], [3.479, 0.887, 10.834], [5.565, 9.463, 7.448], [1.804, 0.98, 8.572], [10.034, 8.29, 9.772], [3.583, 2.873, 5.792], [0.832, 9.074, 6.454], [9.413, 4.304, 12.551], [8.568, 6.41, 7.014], [2.558, 0.131, 9.742], [7.041, 9.083, 8.01], [3.903, 4.361, 8.089], [5.028, 6.811, 14.417], [1.005, 6.893, 8.127], [4.42, 4.039, 6.575], [9.868, 6.897, 6.125], [4.882, 0.083, 10.818], [9.072, 10.366, 15.548], [9.535, 0.22, 5.446], [8.294, 2.97, 8.075], [1.599, 2.571, 9.15], [6.634, 1.382, 9.359], [8.001, 0.454, 5.978], [0.483, 0.132, 6.18], [3.167, 1.306, 6.001], [6.786, 10.088, 5.24], [8.024, 4.979, 6.391], [2.166, 3.058, 14.943], [7.741, 5.976, 11.291], [5.043, 8.369, 14.219], [7.524, 7.674, 7.256], [7.779, 2.079, 5.8], [0.487, 0.898, 7.627], [6.922, 9.241, 9.627], [9.737, 6.836, 12.995], [7.997, 10.326, 7.508], [5.934, 3.531, 6.782], [3.774, 6.914, 6.211], [7.661, 2.633, 9.514], [2.355, 3.495, 10.254], [7.268, 0.458, 11.695], [7.532, 3.424, 6.724], [5.546, 4.804, 12.168], [3.947, 5.738, 8.962], [5.308, 9.598, 5.851], [4.627, 8.132, 5.5], [0.841, 7.464, 6.603], [4.285, 0.281, 5.434], [6.814, 3.881, 10.047], [9.469, 9.722, 12.054], [8.845, 2.251, 10.53], [0.246, 3.361, 12.692], [4.343, 5.45, 5.747], [10.322, 6.772, 9.289], [6.362, 5.209, 10.835], [10.385, 5.852, 10.626], [1.375, 8.555, 11.708], [0.858, 3.661, 14.19], [2.794, 5.096, 10.018], [5.582, 1.064, 13.867], [1.712, 0.873, 5.369], [9.278, 5.829, 11.864], [5.936, 4.269, 15.19], [3.321, 3.342, 20.699], [2.945, 6.77, 18.329], [3.592, 3.069, 14.196], [8.522, 8.588, 22.654], [6.094, 8.821, 17.338], [9.818, 3.337, 22.282], [1.907, 8.59, 21.181], [4.57, 3.338, 22.283], [6.042, 10.338, 20.891], [3.486, 10.177, 18.545], [4.384, 8.215, 18.17], [8.571, 6.837, 20.696], [4.494, 4.994, 13.8], [8.521, 1.59, 22.653], [9.818, 6.837, 22.281], [9.82, 10.337, 22.282], [7.155, 1.588, 21.178], [3.586, 0.672, 14.068], [7.173, 4.988, 19.058], [8.832, 3.498, 18.576], [0.032, 10.584, 18.133], [8.57, 10.336, 20.696], [3.272, 8.59, 22.657], [3.274, 3.523, 18.411], [7.836, 1.589, 19.011], [3.272, 5.094, 22.658], [1.906, 5.091, 21.182], [8.394, 6.732, 18.578], [1.924, 1.415, 15.018], [0.463, 5.088, 22.704], [3.272, 1.591, 22.656], [8.522, 5.089, 22.654], [0.793, 6.84, 20.893], [6.88, 6.798, 17.184], [8.572, 3.338, 20.695], [5.715, 8.587, 22.702], [1.812, 7.176, 16.739], [6.044, 3.337, 20.893], [9.685, 1.347, 15.859], [4.57, 10.337, 22.283], [0.992, 1.478, 17.052], [7.29, 8.734, 19.062], [5.714, 1.587, 22.704], [2.154, 5.076, 19.109], [0.793, 3.338, 20.894], [0.793, 10.34, 20.894], [7.156, 5.088, 21.178], [4.154, 5.441, 17.466], [1.905, 1.589, 21.182], [6.054, 4.766, 17.196], [1.994, 8.603, 19.041], [7.155, 8.588, 21.179], [0.778, 8.768, 17.267], [2.493, 1.602, 18.776], [3.588, 9.144, 14.082], [3.321, 10.339, 20.698], [4.569, 6.837, 22.282], [6.042, 6.837, 20.891], [3.322, 6.841, 20.698], [9.637, 5.318, 18.28], [8.118, 0.235, 14.252], [0.464, 8.588, 22.706], [-0.242, 9.254, 15.488], [9.671, 8.237, 18.275], [8.654, 10.324, 18.658], [5.244, 10.57, 17.877], [2.222, 3.33, 16.554], [0.464, 1.587, 22.706], [0.045, 2.739, 18.161], [5.714, 5.087, 22.704], [7.834, 3.577, 16.8], [1.362, 3.547, 11.569], [5.13, 3.201, 18.044], [1.335, 7.462, 13.696], [6.014, 8.803, 12.941], [10.104, 1.86, 12.812], [2.702, 5.694, 13.591], [5.768, 9.144, 15.423], [7.998, 9.962, 16.736], [9.502, 0.909, 11.441], [6.72, 10.348, 13.272], [2.287, 10.213, 16.927], [7.773, 2.883, 14.754]]}, "run_times": ["melt and quench of 2 cells with the learned potential PET-MAD, 64 runs (155 atoms): 2,180 to 5,433 s each on 4 vCPUs (AMD EPYC, Intel Xeon).", "r²SCAN relaxation, 128 runs (155 atoms): 104 to 811 s each on 16 vCPUs (AMD EPYC, Intel Xeon).", "HSE06 single point, 4 runs (155 atoms): 494 to 588 s each on 16 vCPUs (AMD EPYC)."]}